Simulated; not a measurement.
{"material": "amorphous ZnSnO₃", "defect": "C in place of O", "method": "These results are calculated by density functional theory, in the hybrid HSE06 unless a key names another functional. The film is modelled by 6 periodic cells, with no surface, which were chosen from 8 for a low energy and a wide gap. First the learned potential PET-MAD-S 1.6 quenched them from the melt at about 60 K/ps, with springs to keep hot anions from pairing. r²SCAN then aged each by keeping whichever of over 100 local disturbances lowered it, and r²SCAN+rVV10 relaxed it to zero stress. Plain r²SCAN then relaxed its atoms once more. Each site is a random O atom of a cell. The film only relaxes about the defect, and isn't melted or annealed with it, so an impurity that was there during growth may be bonded otherwise. Our plane-wave PAW DFT code relaxed each charge at fixed volume and spin, first in r²SCAN (500 eV) from distorted starts and from the neighbouring charges' structures, and then in HSE06 (450 eV) from the best of those, at the k-point (¼, ¼, ¼), with Γ too for the band edges. Spin–orbit coupling and zero-point motion are left out. Charged cells have Kumagai and Oba's correction, and vertical levels that of Gake et al., both in our own code, with the film's dielectric constants from perturbation theory in r²SCAN, at Γ in one to three of its cells.", "known_error": "In our tests, mostly on vacancies, H and main-group guests in oxides and nitrides, a site's thermodynamic level in HSE06 moved by 0.05 eV in VASP at the same structures (root mean square), by 0.2 in a cell four times as large, and by 0.2 with 60% more starts, which moved a mean of six sites by 0.1. Most hardly moved, and a few by 1 eV or more. Those starts moved HSE06's vertical levels by 0.4 eV, and formation energies in both HSE06 and r²SCAN by 0.2, apart from two sites in Si₃N₄. Where we compared them, HSE06's gaps of such cells lay from about 1.5 eV under measured ones (SiO₂ and AlN) to about 1 over (Nb₂O₅), so whether a level near an edge is in a real film's gap isn't settled.", "check_against_measurements": "In HSE06, eleven vertical levels in amorphous oxides were 0.9 eV from measured absorption, photoemission and detrapping energies (root mean square), which misses our bar of 0.6, though an absorption also has the attraction that these leave out. The error in a change was 1.2 eV, against 2.1 for predicting none. HSE06's thermodynamic levels in two silicate glasses failed against redox potentials in melts: under 80% of pairs were in order, and changes were worse than predicting none. A melt compensates each charge and these cells don't, and the errors follow the defect's charge, by about 1 eV for each unit.", "definitions": "A level is the Fermi level at which two relaxed charges are equal in energy, whatever barrier lies between them. A vertical level keeps the atoms of its first charge, and has no attraction between electron and hole. Each method's edges are its own highest filled and lowest empty levels of the same cell with nothing added. They can be tail states, and they and the film's own traps can lie on the miscoordinated atoms that a fast quench leaves. U is the level at which a charge gains an electron less that at which it loses one. It is given only at sites where every carrier is on or beside the defect, so its mean needn't be the difference of the mean levels. A carrier counts as spread if under about half of it lies in a sphere of 15 atoms' volume. So small a cell can't hold a shallow, hydrogen-like state. A state with no unpaired electron is spin-restricted. Each method has its own state of each charge, which is the lowest that it found, except that one with a spread carrier has to be 0.7 eV lower to count, and one with a carrier trapped elsewhere 0.5 eV. Charges that weren't tried can be lower, as the film itself can trap further carriers. A bond is any contact within 0.45 Å of the covalent radii's sum that no third atom bridges at over 80°. Formation energies have the Fermi level at the method's own valence edge, and exchange atoms with graphite and O₂ molecules. They leave out what the glass itself gained, where undoing the defect shows a gain. An atom's spin or share is that in its Voronoi cell.", "charges_tried": ["+2", "+1", "0", "−1", "−2"], "site": "3 of 6", "place_angstrom": [0.74, 7.63, 8.94], "bonds_of_the_O_that_was_there_in_r2scan": "Zn at 1.94, Zn at 1.95, Sn at 2.01, Zn at 2.06 Å", "the_host_cells_atoms_by_number_of_bonds_in_r2scan": {"O": {"2": 1, "3": 41, "4": 21}, "Sn": {"5": 8, "6": 13}, "Zn": {"3": 1, "4": 14, "5": 4, "6": 2}}, "structure_before_relaxing_made_from_the_r2scan_host": {"lattice_angstrom": [[10.747, 0.144, -0.182], [0.147, 10.526, 0.049], [-0.184, 0.046, 11.18]], "positions_angstrom": {"O1": [6.82, 2.32, 3.03], "O2": [4.35, 3.52, 1.99], "O3": [1.56, 0.94, 6.04], "O4": [7.08, 4.97, 2.16], "O5": [7.14, 5.18, 10.19], "O6": [6.42, 7.55, 11.11], "O7": [0.71, 6.9, 3.34], "O8": [3.23, 8.12, 7.2], "O9": [10.51, 2.65, 7.23], "O10": [6.97, 9.9, 4.93], "O11": [10.38, 9.88, 4.13], "O12": [8.14, 3.71, 7.45], "O13": [9.22, 7.09, 1.08], "O14": [3.57, 2.72, 4.44], "O15": [8.65, 7.45, 4.79], "O16": [3.98, 8.42, 2.37], "O17": [5.56, 3.56, 8.51], "O18": [9.0, 10.28, 1.5], "O19": [3.34, 8.8, 10.35], "O20": [5.9, 2.5, 5.88], "O21": [1.92, 6.29, 5.55], "O22": [2.6, 9.15, 4.46], "O23": [1.3, 2.21, 9.91], "O24": [6.49, 4.95, 4.73], "O25": [5.84, 9.94, 0.78], "O26": [9.66, 2.1, 3.39], "O27": [3.05, 2.8, 7.58], "O28": [10.32, 4.84, 9.75], "O29": [8.89, 2.28, 9.84], "O30": [3.14, 5.52, 3.11], "O31": [10.57, 8.87, 6.55], "O32": [1.15, 9.35, 1.92], "O33": [1.94, 5.27, 8.32], "O34": [4.54, 6.24, 0.67], "O35": [6.33, 1.92, 11.17], "O36": [4.6, 0.31, 3.54], "O37": [4.3, 4.94, 6.59], "O38": [1.01, 3.81, 4.9], "O39": [1.94, 10.29, 8.63], "O40": [1.55, 3.63, 1.38], "O41": [9.92, 10.72, 8.69], "O42": [3.38, 4.0, 10.57], "O43": [7.91, 9.71, 10.26], "O44": [10.13, 5.88, 6.5], "O45": [10.47, 9.08, 10.67], "O46": [4.6, 10.59, 6.8], "O47": [6.67, 6.29, 7.18], "O48": [10.79, 1.36, 0.62], "O49": [6.79, 7.93, 2.67], "O50": [8.1, 8.82, 7.16], "O51": [8.65, 0.95, 5.89], "O52": [4.24, 0.82, 9.42], "O53": [1.63, 6.42, 0.53], "O54": [9.17, 5.02, 3.72], "O55": [5.76, 8.98, 8.79], "O56": [9.34, 3.94, 0.85], "O57": [4.66, 6.38, 8.94], "O58": [1.47, 1.1, 3.34], "O59": [4.83, 7.46, 4.8], "O60": [6.83, 0.99, 8.24], "O61": [3.39, 1.13, 1.27], "O62": [8.62, 7.1, 9.06], "Sn63": [8.69, 1.75, 7.75], "Sn64": [4.8, 8.21, 0.55], "Sn65": [8.45, 3.46, 2.54], "Sn66": [10.47, 0.45, 2.45], "Sn67": [0.3, 7.62, 1.49], "Sn68": [7.52, 6.29, 3.62], "Sn69": [10.86, 5.73, 4.62], "Sn70": [1.47, 1.63, 7.98], "Sn71": [6.08, 0.25, 10.08], "Sn72": [10.66, 3.22, 10.93], "Sn73": [2.84, 7.24, 4.0], "Sn74": [9.73, 8.71, 8.5], "Sn75": [3.09, 5.03, 1.15], "Sn76": [2.69, 2.49, 2.64], "Sn77": [3.8, 9.54, 8.42], "Sn78": [9.28, 0.36, 10.7], "Sn79": [6.56, 6.97, 9.16], "Sn80": [8.96, 9.43, 5.39], "Sn81": [5.5, 9.03, 3.79], "Sn82": [6.33, 4.29, 6.68], "Sn83": [3.76, 4.58, 8.67], "Zn84": [6.49, 9.94, 7.06], "Zn85": [1.63, 7.0, 7.34], "Zn86": [8.45, 6.78, 6.69], "Zn87": [1.22, 9.57, 5.7], "Zn88": [3.29, 12.52, 10.73], "Zn89": [3.48, 0.83, 5.2], "Zn90": [1.49, 9.11, 10.17], "Zn91": [2.88, 10.1, 2.59], "Zn92": [0.2, 2.08, 5.11], "Zn93": [7.9, 8.67, 1.0], "Zn94": [4.91, 1.86, 7.58], "Zn95": [9.08, 5.74, -0.34], "Zn96": [4.62, 6.89, 6.7], "Zn97": [2.78, 4.05, 5.71], "Zn98": [1.08, 5.97, 9.87], "Zn99": [5.31, 3.67, 3.74], "Zn100": [6.99, 3.27, 9.94], "Zn101": [7.03, 1.41, 4.76], "Zn102": [5.46, 1.4, 1.66], "Zn103": [10.04, 4.49, 7.8], "Zn104": [6.26, 5.5, 0.57], "C105": [0.74, 7.63, 8.94]}}, "gap_in_hse06_ev": 2.51, "gap_in_r2scan_ev": 1.28, "levels": [{"charges": "+2/+1", "above_valence_edge_in_hse06_ev": 2.79, "below_conduction_edge_in_hse06_ev": -0.28, "above_valence_edge_in_r2scan_ev": 1.83, "notes_on_hse06": ["Here it lies above the conduction edge, so charge +1 is at best metastable."]}, {"charges": "+1/0", "above_valence_edge_in_hse06_ev": 2.36, "below_conduction_edge_in_hse06_ev": 0.14, "above_valence_edge_in_r2scan_ev": 1.49, "notes_on_hse06": ["Here neither charge is the lowest anywhere in the gap."]}, {"charges": "0/−1", "above_valence_edge_in_hse06_ev": null, "below_conduction_edge_in_hse06_ev": null, "notes_on_hse06": ["Here there is no value, as a carrier is spread over the cell at charge −1."]}, {"charges": "−1/−2", "above_valence_edge_in_hse06_ev": null, "below_conduction_edge_in_hse06_ev": null, "notes_on_hse06": ["Here there is no value, as a carrier is spread over the cell at charge −1 and −2."]}, {"charges": "+2/0", "above_valence_edge_in_hse06_ev": 2.58, "below_conduction_edge_in_hse06_ev": -0.07, "above_valence_edge_in_r2scan_ev": 1.66, "notes_on_hse06": ["Here it lies above the conduction edge, so charge 0 is at best metastable."]}], "vertical_levels": [{"from_charge": "+1", "to_charge": "+2", "above_valence_edge_in_hse06_ev": 1.66, "below_conduction_edge_in_hse06_ev": 0.84}, {"from_charge": "0", "to_charge": "+1", "above_valence_edge_in_hse06_ev": 1.29, "below_conduction_edge_in_hse06_ev": 1.21}], "u_by_charge_in_hse06_ev": {"+1": -0.43}, "states_in_hse06": [{"charge": "+2", "unpaired_electrons": 0, "carriers": "on or beside the defect", "lowest_of_the_charges_tried_at_fermi_levels": "throughout the gap", "formation_energy_in_r2scan_ev": 2.71, "correction_included_in_hse06_ev": 0.46, "bonds_of_the_added_C": "O at 1.25, Zn at 2.01, Sn at 2.12 Å", "new_bonds_between_anions": ["O45–C105 at 1.25 Å"], "other_minima": [{"uncorrected_energy_over_this_in_hse06_ev": 0.2, "unpaired_electrons": 0}, {"uncorrected_energy_over_this_in_hse06_ev": 0.84, "unpaired_electrons": 2}], "unpaired_electrons_tried_in_either_method": [0, 2], "starts": {"HSE06": 3, "r²SCAN": 13}, "largest_force_ev_per_angstrom": 0.047, "relaxed_positions_of_atoms_that_moved_over_0.15_angstrom": {"O2": [4.46, 3.09, 1.8], "O7": [0.9, 6.62, 3.33], "O8": [2.96, 8.11, 7.35], "O10": [6.94, 10.01, 4.84], "O11": [10.28, 9.78, 4.02], "O12": [8.07, 3.79, 7.25], "O13": [9.42, 7.18, 0.93], "O15": [8.53, 7.42, 4.96], "O18": [8.94, 10.37, 1.4], "O19": [3.26, 8.86, 10.53], "O21": [2.04, 6.05, 5.53], "O22": [2.44, 8.79, 4.5], "O23": [1.34, 2.39, 9.87], "O28": [10.51, 4.98, 9.84], "O29": [8.93, 2.65, 9.71], "O30": [3.55, 5.3, 3.11], "O35": [6.84, 1.72, 11.01], "O36": [4.34, 0.19, 3.58], "O38": [0.97, 3.67, 4.95], "O39": [1.88, 10.4, 8.99], "O40": [1.7, 3.55, 1.42], "O41": [9.85, 11.01, 8.75], "O43": [8.07, 9.71, 10.14], "O44": [10.36, 5.97, 6.55], "O45": [11.0, 8.83, 10.65], "O46": [4.44, 10.56, 6.91], "O48": [10.73, 1.34, 0.47], "O50": [7.95, 9.04, 7.09], "O53": [1.84, 6.3, 0.64], "O61": [2.97, 0.89, 0.97], "O62": [8.53, 7.16, 8.89], "Sn63": [8.69, 1.94, 7.65], "Sn67": [0.52, 7.45, 1.58], "Sn69": [10.93, 5.58, 4.64], "Sn71": [6.08, 0.09, 9.95], "Sn72": [10.78, 3.33, 10.97], "Sn73": [3.02, 6.97, 4.03], "Sn74": [9.42, 9.05, 8.43], "Sn75": [3.27, 4.9, 1.14], "Sn76": [2.75, 2.18, 2.51], "Sn77": [3.62, 9.5, 8.57], "Sn78": [8.84, 0.86, 10.7], "Zn84": [6.33, 10.06, 6.98], "Zn85": [1.39, 6.99, 7.18], "Zn86": [8.54, 6.62, 6.86], "Zn90": [1.84, 10.23, 11.11], "Zn91": [2.75, 9.85, 2.89], "Zn92": [0.1, 1.96, 5.15], "Zn95": [9.16, 5.8, -0.49], "Zn96": [4.48, 6.93, 6.8], "Zn98": [1.2, 6.28, 9.92], "Zn99": [5.19, 3.71, 3.63], "Zn100": [7.03, 3.36, 9.78], "Zn102": [5.9, 1.47, 1.53], "Zn103": [10.74, 4.58, 7.89], "Zn104": [6.44, 5.64, 0.63], "C105": [0.23, 8.03, 9.76]}}, {"charge": "+1", "unpaired_electrons": 1, "carriers": "on or beside the defect", "formation_energy_in_r2scan_ev": 4.54, "correction_included_in_hse06_ev": 0.09, "bonds_of_the_added_C": "O at 1.36, Zn at 1.95, Sn at 2.07 Å", "new_bonds_between_anions": ["O45–C105 at 1.36 Å"], "atoms_with_most_spin": [{"atom": "C105", "spin": 0.71}, {"atom": "O45", "spin": 0.11, "from_the_added_atom_angstrom": 1.4, "bonds": "C at 1.36, Zn at 2.00, Sn at 2.14 Å"}], "unpaired_electrons_tried_in_either_method": [1, 3], "starts": {"HSE06": 2, "r²SCAN": 15}, "largest_force_ev_per_angstrom": 0.018, "relaxed_positions_of_atoms_that_moved_over_0.15_angstrom": {"O2": [4.45, 3.08, 1.78], "O7": [0.88, 6.68, 3.28], "O8": [3.0, 8.11, 7.32], "O12": [8.04, 3.77, 7.25], "O13": [9.4, 7.18, 0.9], "O14": [3.51, 2.68, 4.29], "O15": [8.51, 7.43, 4.96], "O18": [8.9, 10.38, 1.43], "O19": [3.33, 8.87, 10.49], "O22": [2.5, 8.86, 4.5], "O23": [1.31, 2.37, 9.88], "O28": [10.5, 4.96, 9.82], "O29": [8.91, 2.64, 9.71], "O30": [3.51, 5.31, 3.11], "O35": [6.83, 1.71, 11.02], "O36": [4.37, 0.22, 3.54], "O39": [1.92, 10.43, 8.93], "O40": [1.69, 3.55, 1.41], "O41": [9.84, 10.99, 8.77], "O43": [8.06, 9.7, 10.17], "O44": [10.3, 5.98, 6.54], "O45": [11.18, 8.9, 10.71], "O46": [4.47, 10.56, 6.89], "O48": [10.69, 1.36, 0.5], "O50": [8.0, 9.02, 7.15], "O53": [1.85, 6.28, 0.62], "O61": [2.91, 0.85, 0.96], "O62": [8.45, 7.13, 8.87], "Sn63": [8.69, 1.93, 7.66], "Sn67": [0.51, 7.5, 1.47], "Sn68": [7.43, 6.29, 3.76], "Sn71": [6.07, 0.08, 9.97], "Sn73": [2.96, 7.01, 3.99], "Sn74": [9.49, 9.0, 8.5], "Sn75": [3.26, 4.9, 1.14], "Sn76": [2.74, 2.19, 2.48], "Sn77": [3.64, 9.5, 8.54], "Sn78": [8.84, 0.86, 10.71], "Zn84": [6.37, 10.04, 7.0], "Zn85": [1.33, 7.09, 7.24], "Zn86": [8.49, 6.63, 6.86], "Zn90": [1.82, 10.18, 11.02], "Zn91": [2.75, 9.89, 2.85], "Zn95": [9.17, 5.93, -0.65], "Zn96": [4.46, 6.92, 6.75], "Zn98": [1.19, 6.29, 9.89], "Zn99": [5.2, 3.69, 3.61], "Zn100": [7.02, 3.36, 9.78], "Zn102": [5.9, 1.44, 1.55], "Zn103": [10.74, 4.59, 7.86], "Zn104": [6.47, 5.64, 0.63], "C105": [0.31, 8.02, 9.74]}}, {"charge": "0", "unpaired_electrons": 0, "carriers": "on or beside the defect", "formation_energy_in_r2scan_ev": 6.03, "bonds_of_the_added_C": "O at 1.47, Zn at 1.97, Zn at 1.99, Sn at 2.07 Å", "new_bonds_between_anions": ["O45–C105 at 1.47 Å"], "unpaired_electrons_tried_in_either_method": [0, 2], "starts": {"HSE06": 1, "r²SCAN": 13}, "largest_force_ev_per_angstrom": 0.035, "relaxed_positions_of_atoms_that_moved_over_0.15_angstrom": {"O1": [7.0, 2.2, 2.85], "O2": [4.51, 3.49, 1.92], "O7": [0.87, 6.49, 3.42], "O8": [2.85, 8.2, 7.32], "O11": [10.27, 9.8, 3.94], "O12": [8.14, 3.8, 7.27], "O13": [9.04, 7.26, 2.04], "O15": [8.57, 7.49, 4.93], "O18": [8.95, 10.38, 1.34], "O19": [3.38, 8.85, 10.5], "O21": [1.98, 6.04, 5.64], "O22": [2.23, 8.82, 4.43], "O23": [1.39, 2.34, 9.93], "O24": [6.53, 5.11, 4.65], "O25": [6.01, 9.89, 0.72], "O26": [9.8, 2.07, 3.26], "O28": [10.5, 4.88, 9.75], "O29": [8.86, 2.62, 9.65], "O30": [3.51, 5.44, 3.16], "O32": [1.0, 9.16, 1.67], "O33": [1.94, 5.43, 8.45], "O35": [6.8, 1.69, 10.98], "O36": [4.32, 0.15, 3.71], "O38": [0.97, 3.57, 5.05], "O39": [1.9, 10.36, 8.88], "O40": [1.77, 3.47, 1.42], "O41": [9.86, 10.98, 8.73], "O43": [8.06, 9.69, 10.1], "O45": [9.91, 7.6, 10.95], "O46": [4.49, 10.55, 6.89], "O48": [10.68, 1.39, 0.45], "O49": [6.59, 7.89, 2.71], "O50": [8.09, 9.07, 7.12], "O51": [8.79, 1.05, 5.76], "O53": [1.69, 6.2, 0.74], "O54": [9.21, 4.91, 3.84], "O56": [9.5, 4.03, 0.89], "O58": [1.55, 0.91, 3.05], "O59": [4.67, 7.57, 5.02], "O61": [3.77, 1.1, 1.15], "O62": [8.45, 7.1, 8.77], "Sn63": [8.65, 1.86, 7.62], "Sn66": [10.45, 0.39, 2.3], "Sn67": [0.24, 7.29, 1.74], "Sn68": [7.79, 6.41, 3.46], "Sn69": [10.92, 5.47, 4.73], "Sn71": [6.09, 0.05, 9.94], "Sn72": [10.84, 3.34, 11.0], "Sn73": [2.87, 7.02, 4.11], "Sn74": [9.54, 8.96, 8.53], "Sn75": [3.22, 4.94, 1.15], "Sn76": [2.96, 2.24, 2.57], "Sn77": [3.68, 9.53, 8.56], "Sn78": [8.84, 0.85, 10.66], "Sn82": [6.29, 4.35, 6.54], "Zn84": [6.39, 10.0, 6.94], "Zn85": [1.28, 6.9, 7.31], "Zn87": [1.51, 9.39, 6.08], "Zn90": [1.45, 9.28, 10.68], "Zn91": [2.7, 9.8, 2.81], "Zn92": [0.0, 1.88, 5.21], "Zn95": [9.16, 5.84, -0.78], "Zn96": [4.38, 6.9, 6.85], "Zn97": [2.78, 3.9, 5.72], "Zn98": [1.15, 6.31, 9.93], "Zn99": [5.22, 4.31, 3.52], "Zn100": [6.98, 3.32, 9.77], "Zn102": [5.76, 1.42, 1.48], "Zn104": [6.41, 5.57, 0.6], "C105": [0.08, 7.98, 10.11]}}, {"charge": "−1", "unpaired_electrons": 1, "carriers": "some spread over the cell", "bonds_of_the_added_C": "O at 1.47, Zn at 1.97, Zn at 1.99, Sn at 2.07 Å", "new_bonds_between_anions": ["O45–C105 at 1.47 Å"], "atoms_with_most_spin": [{"atom": "Sn65", "spin": 0.03, "from_the_added_atom_angstrom": 6.5, "bonds": "O at 1.98, O at 2.00, O at 2.04, O at 2.06, O at 2.07 Å"}], "other_minima": [{"uncorrected_energy_over_this_in_hse06_ev": 0.53, "unpaired_electrons": 1}], "unpaired_electrons_tried_in_either_method": [1], "starts": {"HSE06": 3, "r²SCAN": 16}, "largest_force_ev_per_angstrom": 0.02, "relaxed_positions_of_atoms_that_moved_over_0.15_angstrom": {"O1": [6.99, 2.19, 2.85], "O2": [4.51, 3.47, 1.91], "O7": [0.87, 6.49, 3.42], "O8": [2.84, 8.2, 7.32], "O11": [10.26, 9.78, 3.93], "O12": [8.14, 3.81, 7.25], "O13": [9.04, 7.26, 2.05], "O15": [8.57, 7.49, 4.93], "O18": [8.94, 10.38, 1.33], "O19": [3.37, 8.85, 10.5], "O21": [1.99, 6.03, 5.63], "O22": [2.22, 8.81, 4.44], "O23": [1.39, 2.34, 9.92], "O24": [6.52, 5.1, 4.65], "O25": [6.01, 9.91, 0.72], "O26": [9.79, 2.07, 3.25], "O28": [10.5, 4.89, 9.74], "O29": [8.86, 2.62, 9.64], "O30": [3.51, 5.44, 3.16], "O32": [1.0, 9.17, 1.66], "O33": [1.95, 5.43, 8.45], "O35": [6.79, 1.7, 10.98], "O36": [4.3, 0.16, 3.71], "O38": [0.96, 3.56, 5.04], "O39": [1.89, 10.37, 8.89], "O40": [1.77, 3.47, 1.43], "O41": [9.86, 10.98, 8.72], "O43": [8.07, 9.7, 10.09], "O45": [9.9, 7.61, 10.95], "O46": [4.48, 10.55, 6.89], "O48": [10.68, 1.4, 0.45], "O49": [6.59, 7.91, 2.7], "O50": [8.09, 9.08, 7.12], "O51": [8.81, 1.05, 5.76], "O53": [1.69, 6.2, 0.74], "O54": [9.19, 4.91, 3.84], "O56": [9.5, 4.06, 0.89], "O58": [1.54, 0.92, 3.08], "O59": [4.67, 7.57, 5.02], "O61": [3.75, 1.09, 1.14], "O62": [8.45, 7.1, 8.77], "Sn63": [8.65, 1.87, 7.62], "Sn66": [10.45, 0.39, 2.3], "Sn67": [0.24, 7.3, 1.74], "Sn68": [7.77, 6.4, 3.46], "Sn69": [10.91, 5.46, 4.73], "Sn71": [6.09, 0.05, 9.93], "Sn72": [10.84, 3.35, 11.0], "Sn73": [2.88, 7.02, 4.1], "Sn74": [9.54, 8.96, 8.54], "Sn75": [3.22, 4.94, 1.15], "Sn76": [2.96, 2.23, 2.57], "Sn77": [3.67, 9.53, 8.56], "Sn78": [8.85, 0.86, 10.66], "Sn82": [6.29, 4.35, 6.54], "Zn84": [6.39, 9.99, 6.94], "Zn85": [1.28, 6.89, 7.31], "Zn87": [1.51, 9.39, 6.09], "Zn89": [3.43, 0.93, 5.32], "Zn90": [1.44, 9.29, 10.69], "Zn91": [2.68, 9.81, 2.81], "Zn92": [-0.01, 1.88, 5.21], "Zn95": [9.16, 5.84, -0.76], "Zn96": [4.39, 6.91, 6.85], "Zn98": [1.16, 6.33, 9.93], "Zn99": [5.19, 4.26, 3.54], "Zn100": [6.98, 3.33, 9.78], "Zn102": [5.75, 1.42, 1.48], "Zn104": [6.4, 5.57, 0.6], "C105": [0.09, 7.99, 10.11]}}, {"charge": "−2", "unpaired_electrons": 0, "carriers": "some spread over the cell", "bonds_of_the_added_C": "O at 1.48, Zn at 1.97, Zn at 1.99, Sn at 2.07 Å", "new_bonds_between_anions": ["O45–C105 at 1.47 Å"], "other_minima": [{"uncorrected_energy_over_this_in_hse06_ev": 0.74, "unpaired_electrons": 0, "carriers": "on or beside the defect"}], "unpaired_electrons_tried_in_either_method": [0], "starts": {"HSE06": 2, "r²SCAN": 8}, "largest_force_ev_per_angstrom": 0.027, "relaxed_positions_of_atoms_that_moved_over_0.15_angstrom": {"O1": [6.98, 2.19, 2.86], "O2": [4.52, 3.46, 1.91], "O7": [0.88, 6.48, 3.42], "O8": [2.84, 8.2, 7.33], "O11": [10.26, 9.77, 3.92], "O12": [8.15, 3.82, 7.25], "O13": [9.05, 7.26, 2.05], "O15": [8.57, 7.49, 4.94], "O18": [8.94, 10.38, 1.33], "O19": [3.37, 8.86, 10.51], "O21": [2.0, 6.02, 5.64], "O22": [2.21, 8.81, 4.45], "O23": [1.4, 2.35, 9.93], "O24": [6.51, 5.1, 4.65], "O25": [6.01, 9.91, 0.73], "O26": [9.78, 2.07, 3.26], "O28": [10.5, 4.9, 9.74], "O29": [8.85, 2.63, 9.64], "O30": [3.52, 5.43, 3.16], "O32": [1.01, 9.18, 1.67], "O33": [1.95, 5.44, 8.46], "O35": [6.79, 1.7, 10.98], "O36": [4.28, 0.17, 3.72], "O38": [0.97, 3.56, 5.04], "O39": [1.89, 10.37, 8.89], "O40": [1.78, 3.47, 1.45], "O41": [9.87, 10.99, 8.73], "O42": [3.53, 3.99, 10.55], "O43": [8.07, 9.7, 10.09], "O44": [10.25, 5.94, 6.58], "O45": [9.91, 7.62, 10.95], "O46": [4.47, 10.55, 6.89], "O48": [10.68, 1.4, 0.46], "O49": [6.59, 7.91, 2.7], "O50": [8.1, 9.08, 7.13], "O51": [8.82, 1.05, 5.76], "O53": [1.69, 6.19, 0.74], "O54": [9.18, 4.9, 3.84], "O56": [9.51, 4.08, 0.89], "O58": [1.54, 0.92, 3.1], "O59": [4.67, 7.57, 5.03], "O61": [3.74, 1.08, 1.14], "O62": [8.46, 7.09, 8.77], "Sn63": [8.65, 1.87, 7.62], "Sn64": [4.88, 8.21, 0.69], "Sn66": [10.45, 0.39, 2.31], "Sn67": [0.24, 7.3, 1.75], "Sn68": [7.77, 6.4, 3.47], "Sn69": [10.9, 5.46, 4.73], "Sn71": [6.1, 0.05, 9.94], "Sn72": [10.85, 3.36, 11.02], "Sn73": [2.88, 7.01, 4.11], "Sn74": [9.55, 8.96, 8.54], "Sn75": [3.23, 4.94, 1.16], "Sn76": [2.97, 2.22, 2.58], "Sn77": [3.67, 9.53, 8.57], "Sn78": [8.85, 0.87, 10.66], "Sn82": [6.3, 4.36, 6.54], "Zn84": [6.39, 9.99, 6.94], "Zn85": [1.28, 6.89, 7.31], "Zn87": [1.52, 9.39, 6.1], "Zn89": [3.43, 0.94, 5.33], "Zn90": [1.44, 9.31, 10.71], "Zn91": [2.68, 9.8, 2.83], "Zn92": [-0.01, 1.88, 5.21], "Zn95": [9.16, 5.84, -0.74], "Zn96": [4.39, 6.91, 6.85], "Zn98": [1.16, 6.33, 9.94], "Zn99": [5.18, 4.23, 3.57], "Zn100": [6.97, 3.33, 9.8], "Zn102": [5.74, 1.42, 1.49], "Zn104": [6.4, 5.57, 0.6], "C105": [0.09, 8.0, 10.12]}}]}